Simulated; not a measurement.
{"formula": "Cs2Cu3FeF12", "space_group": "P1", "property": "altermagnetism and spin splitting", "method": {"name": "r²SCAN+U (U = 3 eV on Cu and 2.5 eV on Fe)", "program": "dft", "known_error": "Its classing of a given order agreed with a second analysis for all 137 antiferromagnets in our tests, so it is as sure as the calculated order and structure."}, "notes": ["These values belong to the calculated collinear order, which may well not be the real one, and another order would have others.", "The remaining notes are on the crystal's structure and ground state.", "The crystal's structure is within 0.1 Å of space group C2/m.", "In our tests on five chlorides and bromides, the gap in r²SCAN with a U was up to 1.5 eV too narrow. We have tested no fluoride, whose gap may be several eV too narrow.", "r²SCAN+U can choose the wrong magnetic order, or give one to a crystal that really has none.", "Where Cu is beyond divalent, the gap and the moments can be false: r²SCAN with a U gave both to LaCuO₃, whose films are paramagnetic metals (Wang et al., arXiv:2504.07369, 2025).", "With a U, an order of the d orbitals can distort a crystal far more than it really does."], "structure": {"cell": {"a": 7.076, "b": 7.306, "c": 7.323, "alpha": 91.73, "beta": 118.7, "gamma": 118.65}, "sites": [["Cs", "1a", 0, 0, 0], ["Cs", "1a", 0.4865, 0.2455, 0.7265], ["Cu", "1a", 0.2434, 0.6233, 0.3614], ["Cu", "1a", 0.7423, 0.6235, 0.3617], ["Cu", "1a", 0.7426, 0.1232, 0.3613], ["Fe", "1a", 0.2425, 0.6234, 0.861], ["F", "1a", 0.0045, 0.703, 0.6986], ["F", "1a", 0.0999, 0.5467, 0.0355], ["F", "1a", 0.3862, 0.7003, 0.6877], ["F", "1a", 0.4819, 0.5458, 0.0257], ["F", "1a", 0.4878, 0.5515, 0.4227], ["F", "1a", 0.4975, 0.9328, 0.058], ["F", "1a", 0.5016, 0.9562, 0.4312], ["F", "1a", 0.6037, 0.2952, 0.2891], ["F", "1a", 0.8822, 0.9514, 0.4337], ["F", "1a", 0.9829, 0.2899, 0.2908], ["F", "1a", 0.988, 0.3139, 0.6648], ["F", "1a", 0.9969, 0.6912, 0.3027]], "relaxed_in": "r²SCAN+U (U = 3 eV on Cu and 2.5 eV on Fe)", "starting_structure": "a calculated one from the Open Quantum Materials Database"}, "values": {"is_altermagnet": false, "largest_spin_moment_within_a_sphere_μB": 4.04}, "ground_state": {"method": "r²SCAN+U", "program": "dft", "energy_above_hull_meV_per_atom": 0, "magnetic_order": "antiferromagnetic"}, "notes_on_the_results": {"notes": ["In the calculated order, spins are parallel out to 3.53 Å, and opposed in all of the Cu1–Cu2 pairs at 3.55 Å and in half of the Cu2–Cu3 pairs at 3.65 Å. An element's sites are numbered as they come in the structure. The real crystal's pattern can be another.", "It isn't an altermagnet, since a translation takes one spin's atoms to the other's, which makes the two spins' bands the same at every k-point. None of the orders that were searched is one.", "The remaining notes are on the crystal's structure and ground state.", "The crystal's relaxation began in space group R-3m with 18 atoms in the primitive cell, and didn't keep that symmetry."]}}